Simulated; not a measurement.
{"material": "amorphous Nb₆₇Hf₃₃ oxide", "family": "optical oxide films and glasses", "design": {"base": "Nb", "second": "Hf", "second_percent": 33, "third": null, "third_percent": 0, "fourth": null, "fourth_percent": 0}, "nominal_atomic_percent": {"Hf": 9.9, "Nb": 20.09, "O": 70.01}, "method": "One cell of this glass, which learned potentials quenched from the melt and DFT then relaxed. One cell's values scatter about the glass's. Springs kept the hot anions from pairing. So fast a quench leaves more disorder than a real glass has, and the composition may really crystallise or unmix. VASP then calculated the cells in r²SCAN+rVV10 at one k-point, without spin. A cell counts as relaxed if no force is over 0.15 eV/Å. A learned potential proposes how the ions follow a strain or a field, and directions in which it slides are pinned. That can leave one cell's modulus a fifth too high. The moduli are Voigt's averages, an upper bound. Neighbours are counted within 1.32 times the cation's usual distance to its three nearest anions, and their means are over the cations. The mean bond length averages each kind of bond's median. The formation energy is from the elements' crystals and molecules, whose runs had their own cutoff and k-meshes, with no correction. The electrons' responses are plain r²SCAN's. The spectrum is of independent electrons on a finer mesh, with the empty bands raised by HSE06's shift. Tauc's line is fitted where α is 30,000 to 200,000 per cm, and no gap is given where it ends well below the cells' lowest transitions. The index is at 633 nm, from ε∞ in a finite field, with that spectrum's dispersion.", "check_against_measurements": {"summary": "Against measurements on dense films and bulk glasses of oxides and oxynitrides, this method's mean error, and its root-mean-square error in a change, were: density 1% low and 5% (45 cases); Young's modulus 18% low and 21% (29 cases); index 1% high and 3% (34 cases); dielectric constant κ 3% low and 37% (76 cases); Tauc gap 13% low and 23% (31 cases, and 1 with no value). Over amorphous materials of all sorts, they were 1% high and 2% for 50 bond lengths, and 1% high and 13% for 53 coordination numbers. No formation energy or thermal conductivity was compared.", "properties": {"density": {"bar": "met", "least_change_taken_as_resolved": "12%"}, "Young's modulus": {"bar": "missed, with an error in a change of 21% (23% among films), against a bar of 11% and 64% for predicting no change", "least_change_taken_as_resolved": "26%"}, "refractive index": {"bar": "missed, with an error in a change of 4.1% among films, against a bar of 3.5% and 19% for predicting no change", "least_change_taken_as_resolved": "7%"}, "dielectric constant κ": {"bar": "missed, with an error in a change of 37% (45% among films), against a bar of 15% and 90% for predicting no change", "least_change_taken_as_resolved": "57%"}, "Tauc gap": {"bar": "missed, with an error in a change of 23%, against a bar of 9% and 39% for predicting no change", "least_change_taken_as_resolved": "26%"}, "mean bond length": {"bar": "missed, with an error in a change of 2.7% among films, against a bar of 2% and 22% for predicting no change", "least_change_taken_as_resolved": "4%"}, "mean coordination number": {"bar": "missed, with an error in a change of 13% (15% among films), against a bar of 10% and 69% for predicting no change", "least_change_taken_as_resolved": "17%"}}}, "atoms_in_the_cell": {"Hf": 10, "Nb": 20, "O": 70}, "density_g_per_cm3": 5.994, "youngs_modulus_gpa": 97.093, "mean_coordination": 5.833, "mean_bond_length_angstrom": 2.017, "formation_energy_ev_per_atom": -3.114, "static_dielectric_constant": 21.37, "refractive_index": 2.191, "tauc_gap_ev": 4.157, "bulk_modulus_gpa": 84.784, "shear_modulus_gpa": 37.083, "electronic_dielectric_constant": 4.576, "hse06_gap_between_levels_at_gamma_ev": 4.247, "failures": [], "structure_from_the_learned_potential": {"cubic_cell_side_angstrom": 10.981, "positions_angstrom": {"Hf": [[5.623, 1.488, 7.351], [10.542, 4.08, 2.087], [0.618, 9.608, 2.976], [0.155, 1.28, 0.358], [3.781, 5.983, 10.532], [3.098, 4.178, 2.255], [0.256, 1.659, 7.447], [6.76, 3.15, 2.207], [9.033, 9.828, 10.934], [4.145, 8.767, 7.371]], "Nb": [[8.537, 2.649, 9.743], [6.612, 10.327, 2.35], [8.631, 4.12, 4.907], [9.199, 1.118, 3.387], [5.364, 4.667, 4.751], [1.741, 3.69, 5.217], [6.419, 7.116, 9.171], [4.184, 4.789, 7.66], [9.171, 5.943, 8.16], [0.987, 4.274, 9.984], [0.93, 7.321, 6.042], [5.582, 6.69, 2.173], [3.454, 0.891, 1.664], [9.0, 7.042, 2.292], [1.447, 8.841, 10.52], [8.648, 10.326, 7.207], [7.036, 7.439, 5.549], [3.548, 0.439, 4.667], [3.075, 0.269, 9.159], [5.382, 2.944, 10.376]], "O": [[7.31, 0.569, 6.853], [5.362, 3.52, 6.752], [1.75, 9.047, 1.314], [7.228, 5.869, 1.998], [2.431, 7.683, 7.001], [10.868, 5.425, 9.094], [5.382, 4.667, 9.298], [3.712, 2.35, 2.847], [1.264, 3.917, 3.284], [10.34, 7.16, 7.153], [1.199, 5.638, 5.389], [4.867, 10.97, 2.999], [4.031, 4.029, 0.348], [9.208, 0.989, 10.629], [5.564, 8.475, 5.944], [8.676, 3.396, 2.695], [2.709, 3.911, 6.864], [2.35, 10.917, 2.997], [4.578, 10.786, 7.907], [10.529, 7.953, 2.746], [2.038, 1.893, 0.915], [2.173, 7.122, 10.369], [6.791, 2.104, 9.066], [0.999, 8.614, 4.744], [8.094, 10.27, 3.448], [5.804, 8.524, 2.278], [10.384, 10.922, 6.882], [6.71, 3.308, 4.363], [5.424, 6.58, 4.073], [3.337, 9.989, 5.737], [9.012, 2.138, 4.926], [2.058, 0.852, 7.725], [3.816, 0.04, 0.007], [4.421, 6.772, 8.534], [7.34, 1.286, 2.519], [9.135, 4.684, 6.625], [10.591, 1.923, 2.26], [4.261, 2.022, 9.063], [8.528, 4.424, 9.15], [7.214, 5.44, 5.186], [7.989, 7.561, 3.959], [0.893, 2.535, 9.283], [10.294, 3.292, 0.069], [3.475, 4.402, 4.372], [7.26, 6.536, 7.384], [8.259, 8.78, 6.263], [3.719, 6.204, 1.655], [2.682, 4.784, 9.2], [2.906, 9.323, 9.044], [0.206, 3.07, 6.089], [10.448, 10.513, 1.315], [8.416, 8.264, 1.071], [8.303, 7.035, 9.525], [10.641, 8.643, 10.257], [5.61, 6.875, 10.94], [2.292, 1.802, 5.105], [5.294, 1.906, 0.967], [9.421, 2.079, 8.236], [9.793, 5.158, 3.916], [10.497, 10.937, 4.009], [8.571, 9.917, 8.966], [1.262, 10.918, 10.131], [7.151, 3.419, 0.208], [5.234, 4.472, 2.702], [1.445, 4.615, 0.832], [5.983, 8.751, 8.67], [4.637, 5.844, 6.232], [9.85, 5.733, 1.271], [5.0, 1.223, 5.475], [7.133, 10.408, 0.604]]}}, "structure_relaxed_by_dft": {"cubic_cell_side_angstrom": 10.968, "positions_angstrom": {"Hf": [[5.629, 1.488, 7.342], [10.536, 4.078, 2.087], [0.626, 9.6, 2.97], [0.152, 1.27, 0.358], [3.766, 5.972, 10.53], [3.081, 4.165, 2.243], [0.243, 1.659, 7.412], [6.757, 3.154, 2.211], [9.009, 9.807, 10.917], [4.138, 8.769, 7.375]], "Nb": [[8.546, 2.669, 9.734], [6.609, 10.295, 2.361], [8.634, 4.105, 4.907], [9.186, 1.115, 3.374], [5.35, 4.666, 4.733], [1.737, 3.699, 5.219], [6.412, 7.098, 9.181], [4.191, 4.786, 7.661], [9.166, 5.969, 8.133], [0.98, 4.27, 9.96], [0.935, 7.332, 6.035], [5.581, 6.662, 2.15], [3.458, 0.895, 1.661], [9.0, 7.016, 2.303], [1.446, 8.832, 10.494], [8.642, 10.305, 7.19], [7.006, 7.407, 5.543], [3.53, 0.44, 4.665], [3.071, 0.298, 9.145], [5.381, 2.935, 10.367]], "O": [[7.306, 0.567, 6.835], [5.383, 3.524, 6.756], [1.756, 9.034, 1.304], [7.223, 5.811, 2.011], [2.422, 7.676, 7.014], [10.862, 5.423, 9.056], [5.386, 4.677, 9.3], [3.728, 2.348, 2.858], [1.258, 3.919, 3.281], [10.323, 7.2, 7.153], [1.199, 5.64, 5.394], [4.861, 10.955, 2.997], [4.036, 4.021, 0.35], [9.217, 0.969, 10.588], [5.54, 8.458, 5.948], [8.676, 3.383, 2.709], [2.721, 3.888, 6.852], [2.344, 10.906, 2.993], [4.587, 10.783, 7.915], [10.521, 7.938, 2.748], [2.045, 1.916, 0.919], [2.161, 7.106, 10.345], [6.782, 2.114, 9.06], [1.029, 8.608, 4.726], [8.093, 10.251, 3.46], [5.809, 8.499, 2.289], [10.393, 10.881, 6.883], [6.697, 3.296, 4.349], [5.442, 6.568, 4.077], [3.329, 9.985, 5.753], [8.989, 2.124, 4.929], [2.058, 0.861, 7.705], [3.815, 0.052, 0.005], [4.414, 6.758, 8.531], [7.344, 1.282, 2.5], [9.144, 4.711, 6.62], [10.589, 1.927, 2.248], [4.245, 2.048, 9.041], [8.524, 4.431, 9.129], [7.209, 5.41, 5.197], [7.978, 7.526, 3.964], [0.877, 2.531, 9.253], [10.271, 3.283, 0.054], [3.464, 4.416, 4.358], [7.245, 6.522, 7.387], [8.227, 8.764, 6.248], [3.702, 6.184, 1.668], [2.687, 4.759, 9.193], [2.907, 9.326, 9.037], [0.174, 3.092, 6.061], [10.426, 10.502, 1.32], [8.404, 8.25, 1.089], [8.289, 7.04, 9.532], [10.625, 8.645, 10.233], [5.598, 6.854, 10.958], [2.266, 1.807, 5.09], [5.291, 1.897, 0.962], [9.4, 2.075, 8.209], [9.775, 5.166, 3.9], [10.492, 10.931, 4.004], [8.537, 9.888, 8.947], [1.269, 10.917, 10.125], [7.147, 3.416, 0.209], [5.22, 4.476, 2.69], [1.442, 4.612, 0.82], [5.972, 8.738, 8.695], [4.63, 5.839, 6.222], [9.839, 5.719, 1.252], [4.98, 1.231, 5.473], [7.112, 10.399, 0.612]]}}, "run_times": ["melt and quench on the learned potential PET-MAD-S 1.6 (with VASP's single points, to correct its pressure), 6 runs (97 to 100 atoms): 6,517 to 10,797 s each on 4 vCPUs (AMD EPYC).", "r²SCAN+rVV10 relaxation in VASP, 6 runs (97 to 100 atoms): 353 to 1,200 s each on 16 vCPUs (AMD EPYC, Intel Xeon).", "r²SCAN response to a field in VASP, 4 runs (100 atoms): 1,561 to 3,611 s each on 16 vCPUs (AMD EPYC, Intel Xeon).", "r²SCAN+rVV10 force constants in VASP, 4 runs (100 atoms): 622 to 2,183 s each on 16 vCPUs (AMD EPYC, Intel Xeon).", "r²SCAN+rVV10 elastic constants in VASP, 6 runs (97 to 100 atoms): 813 to 1,777 s each on 16 vCPUs (AMD EPYC, Intel Xeon).", "HSE06 levels in VASP, 4 runs (100 atoms): 175 to 319 s each on 16 vCPUs (AMD EPYC, Intel Xeon).", "r²SCAN optical spectrum in VASP, 4 runs (100 atoms): 702 to 1,197 s each on 16 vCPUs (AMD EPYC, Intel Xeon).", "r²SCAN response to a field in VASP (again, by damped steps, as the Born charges had missed their sum rule) (100 atoms): 8,278 s on 16 vCPUs (AMD EPYC)."]}